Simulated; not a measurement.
{"formula": "Cs5P5Se12", "space_group": "P-4", "property": "electric field gradients and quadrupole couplings", "method": {"name": "r²SCAN+rVV10", "program": "dft", "known_error": "In our tests on 74 crystals, 83 quadrupole couplings of various elements lay typically 10% from the measured ones, and within 25% four times in five, though small ones can be far off."}, "notes": ["The gradients are for atoms at rest. Vzz is the tensor's principal value of largest size. A coupling is the size of eQVzz/h, for the isotope's tabulated quadrupole moment Q (Stone, IAEA, INDC(NDS)-0833, 2021). A site's number counts its element's sites in the structure's order.", "The remaining notes are on the crystal's structure and ground state.", "The gap in r²SCAN+rVV10 is typically 20 to 30% too narrow, by our tests."], "caution": "Some of these results are doubtful; see the notes after them.", "values": {"sites": {"Cs1": {"Vzz_1e21_V_per_m2": -6.73, "asymmetry": 0.95, "Vzz_axis": "at right angles to c", "isotope": "133Cs", "quadrupole_coupling_size_MHz": 0.558, "highest_NQR_line_MHz": 0.108}, "Cs2": {"Vzz_1e21_V_per_m2": 6.31, "asymmetry": 0.47, "Vzz_axis": "at right angles to c", "isotope": "133Cs", "quadrupole_coupling_size_MHz": 0.524, "highest_NQR_line_MHz": 0.11}, "Cs3": {"Vzz_1e21_V_per_m2": 4.75, "asymmetry": 0.53, "Vzz_axis": "at right angles to c (towards a neighbouring Se)", "isotope": "133Cs", "quadrupole_coupling_size_MHz": 0.394, "highest_NQR_line_MHz": 0.082}, "P1": {"Vzz_1e21_V_per_m2": -2.97, "asymmetry": 0.18}, "P2": {"Vzz_1e21_V_per_m2": 1.68, "asymmetry": 0.77}, "P3": {"Vzz_1e21_V_per_m2": 3.72, "asymmetry": 0.32}, "Se1": {"Vzz_1e21_V_per_m2": -40.6, "asymmetry": 0.89}, "Se2": {"Vzz_1e21_V_per_m2": -44.6, "asymmetry": 0.28}, "Se3": {"Vzz_1e21_V_per_m2": 48.3, "asymmetry": 0.2}, "Se4": {"Vzz_1e21_V_per_m2": 47.7, "asymmetry": 0.23}, "Se5": {"Vzz_1e21_V_per_m2": 44.5, "asymmetry": 0.23}, "Se6": {"Vzz_1e21_V_per_m2": 48.1, "asymmetry": 0.13}}}, "structure": {"cell": {"a": 13.877, "c": 7.524}, "sites": [["Cs", "2e", 0, 0, 0.2478], ["Cs", "4h", 0.0334, 0.3239, 0.2541], ["Cs", "4h", 0.3141, 0.3455, 0.7299], ["P", "2g", 0, 0.5, 0.7555], ["P", "4h", 0.1132, 0.7444, 0.7469], ["P", "4h", 0.2016, 0.6066, 0.7328], ["Se", "4h", 0.0352, 0.314, 0.7487], ["Se", "4h", 0.1301, 0.5209, 0.9577], ["Se", "4h", 0.1487, 0.8231, 0.5071], ["Se", "4h", 0.151, 0.816, 0.9925], ["Se", "4h", 0.1629, 0.5335, 0.4888], ["Se", "4h", 0.3508, 0.6292, 0.782]], "relaxed_in": "r²SCAN+rVV10", "starting_structure": "a measured one from the Crystallography Open Database"}, "ground_state": {"method": "r²SCAN+rVV10", "program": "dft", "energy_above_hull_meV_per_atom": 0, "magnetic_order": "none"}, "notes_on_the_results": {"notes": ["Where the asymmetry is near 1, Vzz's sign and axis say little."]}, "run_times": {"this_property": ["r²SCAN+rVV10 single point with electric field gradients (44 atoms, 45 k-points): 62 s on 16 vCPUs (AMD EPYC)."]}}